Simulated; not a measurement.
{"formula": "Rb2KUS4", "space_group": "P2/m", "property": "magnetic ordering temperature, exchange couplings and magnons", "method": {"name": "r²SCAN+rVV10 fit to collinear orders' energies, with a classical Monte Carlo", "program": "The DFT code and UppASD 6.0.2", "known_error": "Our tests had too few crystals with such spins to give its error."}, "notes": ["The couplings are from the energies of collinear orders, with the relaxed crystal held. 14 runs were made, in cells of up to 32 atoms. The k-meshes have 12 to 27 points.", "The Curie–Weiss temperature is much rougher than an ordering temperature, and can have the wrong sign where couplings compete.", "With the same couplings, quantum spins S would have mean-field and Curie–Weiss temperatures (S + 1)/S times as large as these classical ones.", "The remaining notes are on the crystal's structure and ground state.", "A partly filled 5f shell has several states in r²SCAN, and a calculation can end in one that is up to 0.1 eV per atom above the lowest, with another gap and another ranking of the magnetic orders.", "The ground state's moments on uranium are the spins alone, without the orbital moments that spin–orbit coupling brings. The real moments on uranium, and their order, may be quite different, or they may vanish.", "r²SCAN puts the filled 5f levels of uranium too high and the empty ones too low, so the real gap may be much wider than r²SCAN's.", "With spin–orbit coupling a gap in r²SCAN+rVV10 is usually too narrow, so it needn't be nearer the real one than the gap without.", "r²SCAN+rVV10 can choose the wrong magnetic order, or give one to a crystal that really has none."], "caution": "Some of these results are doubtful; see the notes after them.", "structure": {"cell": {"a": 7.584, "b": 4.189, "c": 7.862, "beta": 108.01}, "sites": [["Rb", "1a", 0, 0, 0], ["Rb", "1e", 0.5, 0.5, 0], ["K", "1f", 0, 0.5, 0.5], ["U", "1g", 0.5, 0, 0.5], ["S", "2m", 0.2915, 0, 0.6959], ["S", "2n", 0.3021, 0.5, 0.3081]], "relaxed_in": "r²SCAN+rVV10", "starting_structure": "a calculated one from the Alexandria database"}, "values": {"neel_temperature_K": null}, "ground_state": {"method": "r²SCAN+rVV10", "program": "dft", "energy_above_hull_meV_per_atom": 25, "magnetic_order": "antiferromagnetic"}, "notes_on_the_results": {"notes": ["Because of the f moments of U, none of the figures below is given as a value.", "They are fitted to E = −Σ J e·e over pairs of unit vectors, so a positive J favours parallel spins. There are 4 couplings, out to 8.4 Å, which take in those of longer bonds. Of the couplings, 2 are too small to tell from none, and taken as none. The fit misses the energies by 0.15 meV per spin, where those energies span 3.4 meV per spin. So large a misfit could hide weak couplings that matter, so the results are rough. The spins are U 1.0 μB, by the orders' net moments. Spin–orbit coupling is left out, and the functional describes the f moments of U badly, so what follows may be far from the truth.", "The chief couplings in meV, each with the first atom's number of such neighbours and how their spins lie: U–U −1.59 (2 at 4.19 Å, opposed), −0.27 (2 at 8.38 Å, parallel).", "All of one atom's couplings add up to: U +2.65 meV. In such a sum each counts as positive where it favours this order. In the model, parallel spins lie 3.2 meV per spin above this order, with the structure held.", "In the model this order is stable against every small turn, so no spiral, canting or other order lies lower.", "In a classical Monte Carlo (UppASD) it is disordered even at a twenty-fifth of the 10 K of mean field, so no ordering temperature or magnons are given. Its couplings of over a twentieth of the strongest join the spins only into chains. The Curie–Weiss temperature is −14 K for these classical spins."]}, "run_times": {"this_property": ["r²SCAN+rVV10 single point, 14 runs (spin-polarised): from 9 s (16 atoms, 24 k-points) to 36 s (32 atoms, 12 k-points) on 16 vCPUs, summing to 3.9 min.", "UppASD, classical Heisenberg Monte Carlo temperature scan with the model's ground state and spin waves (2 spins and 4 couplings per cell, supercells of some thousands of spins): 7 s on 16 vCPUs (AMD EPYC).", "Together these used 65 vCPU-minutes."]}}